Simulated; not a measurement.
{"formula": "BiScO3", "space_group": "C2/c", "property": "surface energy and band edges", "of": {"face": "(1 1 0)", "termination": "half a plane of Sc, with O at 0.62 Å beneath it as cut"}, "method": {"name": "r²SCAN on a slab, with HSE06 for the band edges that are marked so", "program": "dft", "known_error": "In our tests on ten faces, ionisation energies were on average 0.4 eV off in HSE06 and 0.8 in r²SCAN, and up to 1.1 and 1.7 too low (MgO), and seven faces' affinities 0.3 and 0.4 eV off on average, and up to 0.9 and 1.2; the surface energy is untested."}, "notes": ["The band edges are the crystal's own, and leave out the face's states in the gap.", "The cut leaves half of one plane on each side, and a face that ends in a whole plane can have very different values.", "The slab is bare and stoichiometric. A learned potential (PET-OMat) chose its cut and starting positions, from which r²SCAN relaxed it, with its middle held. A reconstruction may have been missed.", "The remaining notes are on the crystal's structure and ground state.", "With spin–orbit coupling a gap in r²SCAN is usually too narrow, so it needn't be nearer the real one than the gap without."], "structure": {"cell": {"a": 9.889, "b": 5.833, "c": 10.063, "beta": 108.47}, "sites": [["Bi", "8f", 0.1354, 0.1826, 0.6337], ["Sc", "4c", 0.25, 0.25, 0], ["Sc", "4e", 0, 0.2479, 0.25], ["O", "8f", 0.0809, 0.182, 0.082], ["O", "8f", 0.1474, 0.0317, 0.8344], ["O", "8f", 0.1602, 0.4642, 0.3673]], "relaxed_in": "r²SCAN", "starting_structure": "a calculated one from the Materials Project", "slab": {"atoms": 200, "thickness_A": 24.8, "surface_cell": {"a": 10.06, "b": 11.48, "gamma": 105.8}}}, "values": {"surface_energy_J_per_m2": 1.13, "ionisation_energy_eV": 5.37, "electron_affinity_eV": 2.14, "ionisation_energy_hse06_eV": 5.82, "electron_affinity_hse06_eV": 1.93, "gap_at_face_eV": 3.07, "filled_surface_states_above_valence_top_eV": 0.16, "tensile_surface_stress_averaged_over_directions_N_per_m": -0.3, "outer_atoms_move_out_from_slab_middle_A": {"Sc": -0.33}}, "ground_state": {"method": "r²SCAN", "program": "dft", "energy_above_hull_meV_per_atom": 25, "magnetic_order": "none"}, "notes_on_the_results": {"notes": ["Relaxing forms new Bi–O bonds of 2.28 Å in place of severed ones.", "The cut breaks 9.0 Sc–O (2.08 to 2.15 Å) bonds per nm², besides 3.6 Bi–O (2.90 Å) contacts, for the two new faces together.", "The values leave out spin–orbit coupling, which takes the crystal's gap from 3.23 to 2.95 eV, and can move both band edges.", "The remaining notes are on the crystal's structure and ground state.", "The crystal's relaxation began in space group Cc with 20 atoms in the primitive cell, and ended within 0.03 Å of the higher symmetry of space group C2/c.", "Without spin–orbit coupling, a wide gap in r²SCAN of an oxide of Bi is typically within about 10% of the measured edge of absorption."]}, "run_times": {"this_property": ["The learned potential PET-OMat, first guess at the structure, which DFT may not use (20 atoms): 11 s on 4 vCPUs (Intel Xeon).", "The learned potential PET-OMat, screening and relaxations of candidate slabs, 3 runs (at most 128 atoms): from 4.0 min (1 face) to 11 min (15 faces) on 16 vCPUs (AMD EPYC), summing to 20 min.", "r²SCAN relaxation in a fixed cell, 6 runs (cell with vacuum): from 4.4 min (60 atoms, 6 k-points, 8 steps) to 76 min (200 atoms, 4 k-points, 10 steps) on 16 vCPUs (AMD EPYC), summing to 3.4 h.", "r²SCAN single point, 13 runs: from 29 s (40 atoms, 20 k-points) to 47 min (200 atoms, 8 k-points, cell with vacuum) on 16 vCPUs, summing to 79 min.", "r²SCAN single point, 2 runs (20 atoms): 20 s (40 k-points) and 27 s (48 k-points) on 4 vCPUs (AMD EPYC).", "r²SCAN single point (100 atoms, 60 k-points, cell with vacuum): 15 min on 32 vCPUs (AMD EPYC).", "r²SCAN single point with band energies, 2 runs (cell with vacuum): 14 min (100 atoms, 8 k-points, bands at 22 k-points) and 60 min (200 atoms, 4 k-points, bands at 14 k-points) on 16 vCPUs (AMD EPYC).", "r²SCAN single point with band energies, 2 runs (20 atoms, bands at 1 k-point): 10 s (24 k-points) and 10 s (30 k-points) on 4 vCPUs (AMD EPYC).", "r²SCAN single point with band energies (200 atoms, 8 k-points, bands at 14 k-points, cell with vacuum): 35 min on 32 vCPUs (AMD EPYC).", "HSE06 single point with band energies (20 atoms, 24 k-points, bands at 1 k-point): 85 s on 16 vCPUs (AMD EPYC).", "HSE06 single point (60 atoms, 6 k-points, cell with vacuum): 28 min on 16 vCPUs (AMD EPYC).", "HSE06 single point, 2 runs (120 atoms, cell with vacuum): 1.7 h (3 k-points) and 2.2 h (4 k-points) on 32 vCPUs (Intel Xeon).", "Together these used 261 vCPU-hours.", "These runs were for 4 cuts of its faces together."]}}